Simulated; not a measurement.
{"series": "Responses to fields and strains: HfO2 with 2 X on cation sites and 2 anion vacancies, in a cell of 32 formula units, as a (111) film at -2% strain", "what_changes": "the element X", "about": "These values are gathered from the members' own records, and the series may have further members that aren't given here. A pair of members is compared in the methods that have both. The methods disagree on it if two put it in opposite orders, each by more than any stated margin, and it's otherwise too close to tell if one is within that margin. Signs are counted likewise. A percentage is null where the mean size is within the margin. Agreement between methods doesn't show that they're right.", "quantities": [{"quantity": "the polar phase's static permittivity normal to the film", "methods_and_checks": ["DFT, for one domain at 0 K, from structures that the learned potential PET-MAD proposed. Each functional has its own relaxations. Against measurements, the static permittivity of stress-free cells in r²SCAN+rVV10 had errors of −31 to +145% (8 values) in HfO2 and its alloys and −11 to +27% (6 values) in ZrO2 and its alloys."], "members": [{"member": "Sr", "r²SCAN+rVV10": 24.3, "r²SCAN": 24.6, "PBEsol": 25.8, "LDA": 24.8}, {"member": "Mg", "r²SCAN+rVV10": 21.9, "r²SCAN": 22.6, "PBEsol": 23.4, "LDA": 22.3}, {"member": "Ca", "r²SCAN+rVV10": 21.7, "r²SCAN": 22.7, "PBEsol": 23.2, "LDA": 21.8}, {"member": "Ba", "r²SCAN+rVV10": 23.3, "r²SCAN": 25.2, "PBEsol": 27.2, "LDA": 22.9}], "agreement": {"margin": 0.2, "all methods": {"on_each_member's_sign": {"agree": 4, "disagree": 0}, "on_each_pair's_order": {"agree": 4, "disagree": 1, "too_close_to_tell": 1}}, "r²SCAN against r²SCAN+rVV10": {"on_each_member's_sign": {"agree": 4, "disagree": 0}, "on_each_pair's_order": {"agree": 4, "disagree": 1, "too_close_to_tell": 1}, "mean_difference": 0.975, "mean_absolute_difference_as_percent_of_the_mean_size": 4.3, "mean_absolute_difference_in_changes_between_members_as_percent_of_their_mean_size": 55.4}, "PBEsol against r²SCAN+rVV10": {"on_each_member's_sign": {"agree": 4, "disagree": 0}, "on_each_pair's_order": {"agree": 4, "disagree": 1, "too_close_to_tell": 1}, "mean_difference": 2.1, "mean_absolute_difference_as_percent_of_the_mean_size": 9.2, "mean_absolute_difference_in_changes_between_members_as_percent_of_their_mean_size": 78.3}, "LDA against r²SCAN+rVV10": {"on_each_member's_sign": {"agree": 4, "disagree": 0}, "on_each_pair's_order": {"agree": 5, "disagree": 0, "too_close_to_tell": 1}, "mean_difference": 0.15, "mean_absolute_difference_as_percent_of_the_mean_size": 1.5, "mean_absolute_difference_in_changes_between_members_as_percent_of_their_mean_size": 32.6}}}, {"quantity": "the polar phase's e33, in C/m²", "methods_and_checks": ["DFT, for one domain at 0 K, from structures that the learned potential PET-MAD proposed. Each functional has its own relaxations. Signs are for an axis along the polarisation, as counted from the fluorite structure. This quantity wasn't checked against measurements in HfO2 or ZrO2."], "members": [{"member": "Sr", "r²SCAN": -1.41, "PBEsol": -1.55, "LDA": -1.88}, {"member": "Mg", "r²SCAN": -1.09, "PBEsol": -1.19, "LDA": -1.36}, {"member": "Ca", "r²SCAN": -1.39, "PBEsol": -1.5, "LDA": -1.73}, {"member": "Ba", "r²SCAN": -2.06, "PBEsol": -2.64, "LDA": -2.3}]}, {"quantity": "the polar phase's d33 with its plane clamped, in pm/V", "methods_and_checks": ["DFT, for one domain at 0 K, from structures that the learned potential PET-MAD proposed. Each functional has its own relaxations. Signs are for an axis along the polarisation, as counted from the fluorite structure. This quantity wasn't checked against measurements in HfO2 or ZrO2."], "members": [{"member": "Sr", "r²SCAN": -5.82, "PBEsol": -5.72, "LDA": -5.63}, {"member": "Mg", "r²SCAN": -3.11, "PBEsol": -2.89, "LDA": -2.38}, {"member": "Ca", "r²SCAN": -4.31, "PBEsol": -3.84, "LDA": -3.17}, {"member": "Ba", "r²SCAN": -12.66, "PBEsol": -19.92, "LDA": -5.77}]}, {"quantity": "the tetragonal phase's static permittivity normal to the film, with its fourfold axis at about 55° to the film's normal", "methods_and_checks": ["DFT, for one domain at 0 K, from structures that the learned potential PET-MAD proposed. Each functional has its own relaxations. Against measurements, the static permittivity of stress-free cells in r²SCAN+rVV10 had errors of −31 to +145% (8 values) in HfO2 and its alloys and −11 to +27% (6 values) in ZrO2 and its alloys."], "members": [{"member": "Sr", "note": "In every method the tetragonal cell has distorted with the cell's own period, and only 22 to 31% of the Hf and Zr that could have eight bonds keep them. That can halve its permittivity.", "r²SCAN+rVV10": 27.3, "r²SCAN": 27.6, "PBEsol": 29.1, "LDA": 28.3}, {"member": "Mg", "note": "In every method the tetragonal cell has distorted with the cell's own period, and only 36 to 53% of the Hf and Zr that could have eight bonds keep them. That can halve its permittivity.", "r²SCAN+rVV10": 32.5, "r²SCAN": 38.7, "PBEsol": 50.8}, {"member": "Ca", "note": "In every method the tetragonal cell has distorted with the cell's own period, and only 22 to 27% of the Hf and Zr that could have eight bonds keep them. That can halve its permittivity.", "r²SCAN+rVV10": 24.1, "r²SCAN": 25.5, "PBEsol": 25.7, "LDA": 24.2}], "agreement": {"margin": 0.3, "all methods": {"on_each_member's_sign": {"agree": 3, "disagree": 0}, "on_each_pair's_order": {"agree": 3, "disagree": 0}}, "r²SCAN against r²SCAN+rVV10": {"on_each_member's_sign": {"agree": 3, "disagree": 0}, "on_each_pair's_order": {"agree": 3, "disagree": 0}, "mean_difference": 2.63, "mean_absolute_difference_as_percent_of_the_mean_size": 9.4, "mean_absolute_difference_in_changes_between_members_as_percent_of_their_mean_size": 70.2}, "PBEsol against r²SCAN+rVV10": {"on_each_member's_sign": {"agree": 3, "disagree": 0}, "on_each_pair's_order": {"agree": 3, "disagree": 0}, "mean_difference": 7.23, "mean_absolute_difference_as_percent_of_the_mean_size": 25.9, "mean_absolute_difference_in_changes_between_members_as_percent_of_their_mean_size": 198.8}, "LDA against r²SCAN+rVV10": {"on_each_member's_sign": {"agree": 2, "disagree": 0}, "on_each_pair's_order": {"agree": 1, "disagree": 0}, "mean_difference": 0.55, "mean_absolute_difference_as_percent_of_the_mean_size": 2.1, "mean_absolute_difference_in_changes_between_members_as_percent_of_their_mean_size": 28.1}}}, {"quantity": "the monoclinic phase's static permittivity normal to the film, with its long axis (when stress-free) at about 55° to the film's normal, its twofold axis at about 55° to the film's normal and the normal within its acute angle", "methods_and_checks": ["DFT, for one domain at 0 K, from structures that the learned potential PET-MAD proposed. Each functional has its own relaxations. Against measurements, the static permittivity of stress-free cells in r²SCAN+rVV10 had errors of −31 to +145% (8 values) in HfO2 and its alloys and −11 to +27% (6 values) in ZrO2 and its alloys."], "members": [{"member": "Mg", "note": "In every method the monoclinic cell lies 33 to 45% of the way from the pure phase to the tetragonal phase, so its permittivity can be far from an undistorted one's.", "r²SCAN+rVV10": 19.4, "r²SCAN": 19.7, "PBEsol": 20.3, "LDA": 21.7}, {"member": "Ba", "note": "In every method the monoclinic cell lies 33 to 38% of the way from the pure phase to the tetragonal phase, so its permittivity can be far from an undistorted one's.", "r²SCAN+rVV10": 19.9, "r²SCAN": 19.9, "PBEsol": 20.4}], "agreement": {"margin": 0.2, "all methods": {"on_each_member's_sign": {"agree": 2, "disagree": 0}, "on_each_pair's_order": {"agree": 0, "disagree": 0, "too_close_to_tell": 1}}, "r²SCAN against r²SCAN+rVV10": {"on_each_member's_sign": {"agree": 2, "disagree": 0}, "on_each_pair's_order": {"agree": 0, "disagree": 0, "too_close_to_tell": 1}, "mean_difference": 0.15, "mean_absolute_difference_as_percent_of_the_mean_size": 0.8, "mean_absolute_difference_in_changes_between_members_as_percent_of_their_mean_size": 60.0}, "PBEsol against r²SCAN+rVV10": {"on_each_member's_sign": {"agree": 2, "disagree": 0}, "on_each_pair's_order": {"agree": 0, "disagree": 0, "too_close_to_tell": 1}, "mean_difference": 0.7, "mean_absolute_difference_as_percent_of_the_mean_size": 3.6, "mean_absolute_difference_in_changes_between_members_as_percent_of_their_mean_size": 80.0}}}]}